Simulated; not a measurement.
{"capacitor": "A film of polar (Pca2₁) HfO₂ (001), 8 cation planes thick, at the polar bulk's lattice, between Cr(110) electrodes", "model": "It's a periodic stack at 0 K, which starts as one domain with abrupt, coherent interfaces, though the search may move their outermost anions. One slab of the electrode joins the film's top to the next image's bottom, which shorts the capacitor. The cell's area is 52.3 Å², each plane has 4 of the film's cations, and the electrodes are strained onto it. Unless a change is named, the film starts stoichiometric, with each face ending in half of a plane of O, one for each outermost cation. Polarisation is counted from the cubic fluorite's, with every O kept between its two planes of cations.", "method": "Plane-wave PAW DFT in VASP 6.6.1 at 520 eV, with 4 irreducible k-points, Gaussian smearing of 0.15 eV and no spin. For each face the learned potential PET-MAD proposed structures, from a basin-hopping search of the registry and the outermost atoms' places, at one orientation of the electrode. Where it found several low ones, they were ranked by three DFT steps each, in a film of 6 cation planes whose middle was held as in the bulk. The whole stack's atoms and its third cell vector were then relaxed in r²SCAN+rVV10, with PET-MAD proposing the steps. Every other method is a single point on that structure. A barrier is the distance from the Fermi level to the film's band edge, extrapolated to its outermost cations along the straight line of the electrostatic potential at its middle's atoms, whose slope is the field. In a polar (001) fluorite that line is fitted with a tail from each face, which falls to 31% a plane, so its field is the one that the middle would have without the faces' distortions. r²SCAN+rVV10's edges are those of a crystal that repeats the film's middle, on a Γ-centred mesh and without spin–orbit coupling. Each other method's edges are those, moved by its difference from r²SCAN+rVV10 in the bulk. r²SCAN+rVV10, PBEsol, LDA and RPBE, whose gaps are too small, are each self-consistent in the whole stack. The values with HSE06's edges keep r²SCAN+rVV10's potential and Fermi level in the stack. The polarisation is the Berry phase of the crystal that repeats the middle, and the displacement field adds the electrons' response to the film's field, by PBEsol's optical permittivity. A layer's offset is null where it lacks a fifth or more of the bulk's anions. A contact is a pair within 1.2 times the sum of its covalent radii, and isn't a bond where anions lie between two metals.", "known_errors": "These ideal interfaces miss our marks against measured ones, which are rough, oxidised and full of defects. Our 52 barriers with HSE06's edges are a mean of 0.6 eV (28%) off, counting three that we couldn't calculate as wholly wrong, and their changes between electrodes 0.47 eV (94%), with 71% of signs right. In GaN the Fermi level always came out too near the valence band, by up to 1.2 eV. In our own tests, HSE06 in the whole stack differed from its edges alone by a mean of 0.15 eV, and by up to 0.7 (25%). An electrode twice as thick moved two stacks' barriers by up to 0.07 eV (3%), and Quantum ESPRESSO matched VASP's PBEsol barriers to a mean of 0.01 eV (under 1%). The barriers' changes on switching also miss our mark. Eight are a mean of 0.7 eV (130%) from measured ones, which is worse than guessing no change. SrRuO₃'s screening length on BaTiO₃ is 2.1 and 3.4 times two measured ones. An electrode twice as thick moved two stacks' changes by 0.05 eV (14 and 10%). Faces of nearly the same energy can have very different barriers, and the search can miss a lower one. Between HfO₂, Hf₀.₅Zr₀.₅O₂ and ZrO₂ on one electrode, beyond the usual shift between those films, 30% of the barriers differed by over 0.25 eV (14% of their mean), and the worst by 2.5 eV, which can reverse the change on switching. So such a difference may come from the face that was found, and not from the film or electrode.", "numerical_checks": "The relaxation took 7 DFT points, and left a largest force of 0.019 eV/Å. With the faces' tails fitted, r²SCAN+rVV10's voltage across the film, as the top's barrier less the bottom's, is 0.14 V, where a plain line gives -0.00. A single point with spin ended with moments of up to 2.14 µB, on Cr, and an energy 2.981 eV a cell lower. A finer k-mesh moves PBEsol's barriers by up to 0.006 eV (0.1% of its gap), and the voltage across the film from 0.160 to 0.158 V (by 1%). Spin moves r²SCAN+rVV10's barriers by up to 0.157 eV (3.2% of its gap), and the voltage across the film from 0.143 to 0.094 V (by 34%).", "doubts": ["The electrode is strained by up to 5.4%."], "the_film's_bulk": {"lattice": "stress-free", "atoms_in_its_cell": 12, "that_cell's_r²SCAN+rVV10_edges_A": [5.221, 5.012, 5.035], "angles_deg": [90.0, 90.0, 90.0], "gaps_eV": {"r²SCAN+rVV10": 4.95, "PBEsol": 4.36, "LDA": 4.28, "RPBE": 4.54, "TASK": 5.82, "HSE06": 6.12}, "the_polar_phase's_r²SCAN+rVV10_polarisation_across_the_film_uC_per_cm2": 54.8, "its_PBEsol_optical_permittivity": 5.0}, "the_electrodes": {"crystal": "bcc Cr", "face": "Cr(110)", "r²SCAN+rVV10_bulk_a_b_c_A": [2.82, 2.82, 2.82], "principal_strains_to_fit_the_film_percent": [5.4, -1.9], "atomic_planes": 5, "atoms_in_its_first_plane": {"Cr": 9}}, "on_switching": {"about": "The downward state is the upward one inverted. Each polarity has its own lowest interfaces, so these include any change in their bonding or registry, which a real electrode may not follow. The effective screening length is ε₀ times the barrier's change over the displacement field's, and is negative where that bonding outweighs the imperfect screening.", "either_electrode": {"electron_barrier_with_the_polarisation_pointing_away_less_towards_it_eV": {"r²SCAN+rVV10": -0.14, "PBEsol": -0.16, "LDA": -0.16, "RPBE": -0.16, "the_methods_agree_in_sign": "yes", "PBEsol_on_a_finer_k-mesh": -0.16, "r²SCAN+rVV10_with_spin": -0.09}, "r²SCAN+rVV10_effective_screening_length_A": -0.011}}, "polarised_upwards": {"outcome": "It stays polar, with 102% of the bulk's polarisation across its middle.", "between_the_outermost_cation_planes_A": 17.54, "barriers_at_the_bottom_and_top_eV": {"HSE06's edges on r²SCAN+rVV10's line-up": {"for_electrons": [2.1, 2.25], "for_holes": [4.04, 3.9]}, "r²SCAN+rVV10": {"for_electrons": [1.68, 1.82], "for_holes": [3.29, 3.15]}, "PBEsol": {"for_electrons": [1.41, 1.57], "for_holes": [2.98, 2.82]}, "LDA": {"for_electrons": [1.33, 1.49], "for_holes": [2.97, 2.81]}, "RPBE": {"for_electrons": [1.53, 1.69], "for_holes": [3.04, 2.88]}, "PBEsol_on_a_finer_k-mesh": {"for_electrons": [1.41, 1.57], "for_holes": [2.98, 2.82]}, "r²SCAN+rVV10_with_spin": {"for_electrons": [1.57, 1.67], "for_holes": [3.4, 3.3]}}, "upward_field_in_the_film_MV_per_cm": {"r²SCAN+rVV10": 0.8, "PBEsol": 0.9, "LDA": 0.9, "RPBE": 0.9}, "r²SCAN+rVV10_in_the_middle": {"upward_polarisation_of_its_structure_at_no_field_uC_per_cm2": 55.7, "upward_displacement_field_uC_per_cm2": 56.1, "strain_across_the_film_percent": -0.1}, "r²SCAN+rVV10_cation_planes_from_the_bottom": {"height_A": [0.0, 2.49, 5.02, 7.53, 10.05, 12.56, 15.07, 17.54], "cations'_offset_above_their_layer's_anions_A": [null, 0.28, 0.29, 0.29, 0.3, 0.3, 0.3, null], "that_offset_in_the_bulk_A": [0.29, 0.29, 0.29, 0.29, 0.29, 0.29, 0.29, 0.29], "states_at_the_Fermi_level_per_eV_and_cation": [0.12, 0.0074, 0.00045, 3.5e-05, 5.5e-05, 0.00064, 0.0085, 0.17], "cations'_mean_Bader_charge_e": [2.41, 2.66, 2.66, 2.66, 2.66, 2.66, 2.65, 2.23]}, "r²SCAN+rVV10_interfaces": {"bottom": {"outermost_cations_to_the_electrode's_first_plane_A": 2.68, "that_plane's_buckling_A": 0.27, "outermost_non-metals'_heights_beyond_those_cations_A": {"O": [1.27, 1.29, 1.33, 1.52]}, "contacts_from_the_film_to_the_electrode": [{"pair": "O–Cr", "per_nm2": 22.9, "shortest_and_mean_A": [1.9, 2.03]}, {"pair": "Hf–Cr", "per_nm2": 30.6, "shortest_and_mean_A": [2.86, 3.27]}], "Bader_charge_of_the_electrode's_nearer_half_e_per_nm2": 3.79, "outermost_non-metals'_mean_Bader_charges_e": {"O": -1.29}, "search": "PET-MAD relaxed 192 structures, and DFT tried 4. In J/m² over the chosen one they had 0.06, 0.00, 0.11, 0.01 in r²SCAN+rVV10, roughly, and -0.08, 0.00, 0.03, 0.03 on PET-MAD."}, "top": {"outermost_cations_to_the_electrode's_first_plane_A": 2.39, "that_plane's_buckling_A": 0.33, "outermost_non-metals'_heights_beyond_those_cations_A": {"O": [0.31, 0.6, 0.66, 0.91]}, "contacts_from_the_film_to_the_electrode": [{"pair": "O–Cr", "per_nm2": 15.3, "shortest_and_mean_A": [1.97, 2.11]}, {"pair": "Hf–Cr", "per_nm2": 30.6, "shortest_and_mean_A": [2.64, 3.04]}], "Bader_charge_of_the_electrode's_nearer_half_e_per_nm2": 1.0, "outermost_non-metals'_mean_Bader_charges_e": {"O": -1.31}, "search": "PET-MAD relaxed 192 structures, and DFT tried 4. In J/m² over the chosen one they had 0.00, 0.02, 0.11, 0.28 in r²SCAN+rVV10, roughly, and 0.00, 0.02, 0.09, 0.09 on PET-MAD."}}, "r²SCAN+rVV10_structure": {"formula": "O64Hf32Cr45", "cell_A": [[5.221, 5.012, 0.0], [-5.221, 5.012, 0.0], [3.607, -0.454, 30.477]], "only_these_atoms_are_printed": "those from 0.7 Å inside the outermost cations' planes to 3.7 Å outside", "atoms_x_y_z_A": "Cr 4.16 4.51 -2.77; Cr 2.31 2.83 -2.74; Cr 2.99 6.58 -2.74; Cr 0.60 1.02 -2.73; Cr 1.20 5.13 -2.71; Cr -3.34 3.71 -2.65; Cr -1.78 5.57 -2.65; Cr -0.62 3.27 -2.60; Cr 0.11 7.25 -2.49; O -3.16 6.40 -1.52; O 1.01 3.77 -1.33; O -1.35 8.37 -1.29; O -1.82 4.18 -1.27; Hf 2.47 7.56 -0.07; Hf 5.02 4.96 -0.02; Hf -0.18 4.97 -0.01; Hf 2.43 2.61 0.11; O 0.76 6.63 0.67; O 3.34 5.90 0.69; Hf -2.58 5.02 17.49; Hf 0.10 7.50 17.54; Hf 2.83 4.85 17.55; Hf 0.16 2.65 17.59; O -0.72 5.72 17.86; O -3.19 6.88 18.14; O -0.69 0.85 18.20; O 1.79 6.41 18.45; Cr -0.44 9.55 19.80; Cr -0.93 5.58 19.81; Cr -2.15 7.95 19.81; Cr -1.49 1.80 19.83; Cr -3.80 6.23 19.98; Cr -2.59 4.03 20.02; Cr 1.80 5.11 20.03; Cr 0.98 7.37 20.03; Cr 0.09 3.49 20.13"}}, "notes_on_the_results": {"doubts": ["In this stack, spin moves r²SCAN+rVV10's barriers by up to 0.157 eV (3.2% of its gap), and the voltage across the film from 0.143 to 0.094 V (by 34%)."]}, "run_times": ["r²SCAN+rVV10 relaxation of the film's bulk crystal in VASP (12 atoms): 678 s on 32 vCPUs (AMD EPYC).", "r²SCAN+rVV10, PBEsol, LDA, RPBE, TASK band edges of the film's bulk crystal in VASP (12 atoms): 100 s on 32 vCPUs (AMD EPYC).", "HSE06 band edges of the film's bulk crystal in VASP (12 atoms): 1,671 s on 32 vCPUs (AMD EPYC).", "r²SCAN+rVV10 Berry phases and PBEsol optical permittivity of the film's bulk crystal in VASP (12 atoms): 1,045 s on 32 vCPUs (AMD EPYC).", "r²SCAN+rVV10 relaxation of an electrode's bulk crystal in VASP (2 atoms): 142 s on 16 vCPUs (AMD EPYC).", "search for an interface's structure with the learned potential PET-MAD, 2 runs (93 atoms): 428 to 500 s each on 32 vCPUs (AMD EPYC, Intel Xeon).", "first relaxation of a capacitor with the learned potential PET-MAD, 8 runs (117 to 141 atoms): 10 to 22 s each on 8 vCPUs (Intel Xeon).", "r²SCAN+rVV10 relaxation of a capacitor in VASP, with steps from PET-MAD, 8 runs (117 to 141 atoms): 2,678 to 5,074 s each on 32 vCPUs (AMD EPYC).", "r²SCAN+rVV10 single point of a capacitor in VASP, with Bader charges by critic2 (141 atoms): 1,817 s on 32 vCPUs (AMD EPYC).", "PBEsol, LDA, RPBE single points of a capacitor in VASP (141 atoms): 2,637 s on 32 vCPUs (AMD EPYC).", "PBEsol single point of a capacitor in VASP (141 atoms): 4,157 s on 32 vCPUs (AMD EPYC).", "r²SCAN+rVV10 single point of a capacitor with spin in VASP (141 atoms): 6,104 s on 32 vCPUs (Intel Xeon).", "single points of a capacitor in VASP, with no result: 3,678 s on 32 vCPUs (AMD EPYC).", "r²SCAN+rVV10 band edges and Berry phase of a crystal that repeats the film's middle in VASP (12 atoms): 91 s on 32 vCPUs (AMD EPYC)."]}